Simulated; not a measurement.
{"formula": "Rh2Pt6In", "space_group": "P4_2/mnm", "property": "relaxed structure and formation energy", "method": {"name": "r²SCAN", "program": "our DFT code", "known_error": "On alloys and other crystals with few anions or none in our tests, it missed measured formation enthalpies by 0.05 eV per atom and volumes by 1.5% on average. Its competing phases and elements may have used any of our builds. Put on one zero, their energies agreed within 0.13 meV per atom in nine of ten, but about one magnetic run in fifty ended in another state."}, "notes": ["A learned potential took the relaxation's first steps, and DFT finished it. No distortion of lower symmetry was looked for, except any that an order of spins or orbitals brings, so the crystal may be unstable against one.", "The values with spin–orbit coupling rest on a further run, with no atom moved. All the others leave it out. In our tests on six compounds, our DFT code and VASP differed by 0.01 eV per atom on average in the coupling's effect on the formation energy.", "The hull is built from a list of measured and predicted phases of these elements, in the same method. Most of those were relaxed by a learned potential and then loosely by DFT, which in a few left the potential's cell as it was.", "In our tests the cohesive energies of 22 transition metals missed by 0.4 eV per atom on average, and a compound carries its elements' errors in proportion.", "The states at the Fermi level are averaged over about 0.1 eV.", "A label such as Pt1 counts that element's sites, in the structure's order.", "The formation energy is relative to fcc Rh, fcc Pt and tetragonal In.", "Our list of phases has no other structure of this formula, so none was compared."], "structure": {"cell": {"a": 8.383, "c": 3.926}, "sites": [["Rh", "4f", 0.3328, 0.3328, 0], ["Pt", "4g", 0.3331, 0.6669, 0], ["Pt", "8i", 0.0013, 0.332, 0], ["In", "2a", 0, 0, 0]], "relaxed_in": "r²SCAN", "before_relaxation": {"source": "a calculated one from the Alexandria database", "space_group": "P4_2/mnm", "cell": {"a": 8.436, "c": 3.975}, "sites": [["Rh", "4f", 0.3332, 0.3332, 0], ["Pt", "4g", 0.3325, 0.6675, 0], ["Pt", "8i", 0.0015, 0.3322, 0], ["In", "2a", 0, 0, 0]]}}, "values": {"formation_energy_eV_per_atom": -0.169, "energy_above_hull_meV_per_atom": 39, "cohesive_energy_eV_per_atom": 5.43, "band_gap_eV": 0.0, "states_at_fermi_level_per_eV_per_atom": 1.03, "unenhanced_sommerfeld_coefficient_mJ_per_K2_per_mol_of_atoms": 2.42, "density_g_per_cm3": 17.95, "volume_Å3_per_atom": 15.33, "magnetic_order": "none", "formation_energy_with_spin_orbit_eV_per_atom": -0.158, "band_gap_with_spin_orbit_eV": 0.0, "states_at_fermi_level_with_spin_orbit_per_eV_per_atom": 1.03, "dimensions_of_bonding": 3, "is_polar": false, "nearest_neighbours_Å": {"Pt–Pt": 2.77, "Pt–In": 2.78, "Rh–Pt": 2.78}, "neighbours": {"Rh": "10 Pt (4 at 2.78, 4 at 2.79 and 2 at 2.80 Å) and 2 In at 2.79 Å [cuboctahedron]", "Pt1": "6 Pt (4 at 2.77 and 2 at 2.80 Å), 4 Rh (2 at 2.78 and 2 at 2.80 Å) and 2 In at 2.79 Å [cuboctahedron]", "Pt2": "8 Pt (2 at 2.77, 5 at 2.80 and 1 at 2.82 Å), 3 Rh (1 at 2.78 and 2 at 2.79 Å) and 1 In at 2.78 Å [cuboctahedron]", "In": "8 Pt (4 at 2.78 and 4 at 2.79 Å) and 4 Rh at 2.79 Å [cuboctahedron]"}, "shortest_distances_of_other_pairs_Å": {"Rh–Rh": 3.93, "In–In": 3.93}, "lowest_mixture_of_other_formulas": [{"formula": "Pt3In", "space_group": "Pm-3m", "share_of_atoms": 0.444, "formation_energy_eV_per_atom": -0.433, "structure_is_from": "the Materials Project"}, {"formula": "RhPt2", "space_group": "Immm", "share_of_atoms": 0.333, "formation_energy_eV_per_atom": -0.028, "structure_is_from": "Alexandria"}, {"formula": "RhPt", "space_group": "I4_1/amd", "share_of_atoms": 0.222, "formation_energy_eV_per_atom": -0.029, "structure_is_from": "Alexandria"}], "energy_above_that_mixture_meV_per_atom": 39}, "notes_on_the_results": {"notes": ["No lower state came from starting with parallel or opposed spins."]}, "run_times": {"relaxation_and_ground_state": ["The learned potential PET-MAD, first guess at the structure, which DFT may not use (18 atoms): 11 s on 4 vCPUs (Intel Xeon).", "Our DFT code, r²SCAN single point, 3 runs (18 atoms): from 19 s (192 k-points, light settings) to 29 s (32 k-points, spin-polarised) on 4 vCPUs (Intel Xeon), summing to 69 s.", "Our DFT code, r²SCAN single point, 15 runs: from 13 s (18 atoms, 160 k-points, spin-polarised, light settings) to 81 s (36 atoms, 96 k-points, spin-polarised, light settings) on 16 vCPUs, summing to 8.3 min.", "Our DFT code, r²SCAN relaxation (18 atoms, 160 k-points, 4 steps): 20 s on 16 vCPUs (Intel Xeon).", "Our DFT code, r²SCAN single point with band energies (18 atoms, 160 k-points, bands at 103 k-points): 22 s on 16 vCPUs (Intel Xeon).", "Our DFT code, r²SCAN single point with density of states (18 atoms, 64 k-points, 512-point k-mesh for the density of states): 18 s on 16 vCPUs (Intel Xeon).", "Our DFT code, r²SCAN+SOC single point with density of states (18 atoms, 64 k-points, 512-point k-mesh for the density of states): 70 s on 16 vCPUs (Intel Xeon).", "Together these used 2.9 vCPU-hours."]}}